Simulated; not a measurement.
{"formula": "HgHfF6", "space_group": "R-3", "property": "effective masses", "method": {"name": "r²SCAN without spin–orbit coupling or phonons, as the bare bands' conductivity masses, averaged over each edge's carriers at 300 K", "program": "The DFT code and BoltzTraP2 26.3.1", "known_error": "In our tests against HSE06 with spin–orbit coupling, r²SCAN's mean masses were 8% off for the electrons of 12 semiconductors and 13% off for the holes of nine, which were mostly too light."}, "notes": ["A carrier's mass is the harmonic mean over directions.", "The distance to the next band is the least at one k-point, among the states within 0.1 eV of the edge.", "Spin–orbit coupling on its heavy atoms can change the masses markedly.", "Coordinates of k are in the reciprocal axes of the conventional cell.", "The remaining notes are on the crystal's structure and ground state.", "The gap of a halide in r²SCAN is typically 25 to 35% too narrow, by our tests.", "With spin–orbit coupling a gap in r²SCAN is usually too narrow, so it needn't be nearer the real one than the gap without."], "structure": {"cell": {"a": 5.397, "c": 15.476}, "sites": [["Hg", "3a", 0, 0, 0], ["Hf", "3b", 0, 0, 0.5], ["F", "18f", 0.0224, 0.376, 0.2424]], "relaxed_in": "r²SCAN", "starting_structure": "a calculated one, made by putting other elements into a structure from the Materials Project or the Crystallography Open Database and relaxing it with the learned potential PET-OMat"}, "values": {"electron_mass_mₑ": 0.79, "electron_masses_by_direction_mₑ": {"in the ab plane": 0.82, "along c": 0.72}, "electron_density_of_states_mass_mₑ": 0.77, "effective_density_of_conduction_states_at_300_K_per_cm3": 1.7e+19, "conduction_bottom_at": "Γ", "distance_to_the_next_conduction_band_eV": 3.46, "hole_mass_mₑ": 2.3, "hole_masses_by_direction_mₑ": {"in the ab plane": 2.3, "along c": 2.3}, "hole_density_of_states_mass_mₑ": 7.5, "effective_density_of_valence_states_at_300_K_per_cm3": 5.2e+20, "valence_top_at": "zone-boundary point k = (0.5, 0, 0.5)", "distance_to_the_next_valence_band_eV": 0.0}, "ground_state": {"method": "r²SCAN", "program": "dft", "energy_above_hull_meV_per_atom": 44, "magnetic_order": "none"}, "run_times": {"this_property": ["r²SCAN single point with band energies (8 atoms, 81 k-points, bands at 74 k-points): 13 s on 4 vCPUs (Intel Xeon).", "r²SCAN single point with band energies, 4 runs (8 atoms, 81 k-points): from 5 s (bands at 288 k-points) to 12 s (bands at 320 k-points) on 16 vCPUs, summing to 34 s.", "BoltzTraP2, band interpolation and Boltzmann transport (8 atoms, 3 bands, 584 irreducible k-points): 8 s on 4 vCPUs (AMD EPYC).", "Together these used 10 vCPU-minutes."]}}